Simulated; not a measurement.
{"material": "rutile TiO₂ with 1 Sn for Ti in 8 formula units, as a (110) film at +2% biaxial strain", "wanted": "its permittivity, soft modes and gap, as a capacitor's dielectric", "series": ["rutile TiO₂ with 1 M for Ti in 8 formula units, as a (110) film at +2% biaxial strain: M changes", "rutile TiO₂ with 1 Sn for Ti in 8 formula units, as a (110) film under biaxial strain: the strain changes", "rutile TiO₂ with 1 Sn for Ti in 8 formula units, as a (hkl) film at +2% biaxial strain: the film's plane changes"], "method": "Plane-wave PAW DFT in VASP 6.6.1 (a patched build, r10), at 0 K and without spin, in a neutral periodic cell, Ti₇SnO₁₆. It has a cutoff of 600 eV, mostly the GW potentials, a correction for Pulay stress, and 16 k-points, moved a quarter of a step off Γ. The learned potential PET-MAD searched for distortions from 33 shaken starts, and PBEsol relaxed its lowest 3 minima and went on from the lowest. Each functional relaxed the atoms and the lattice itself, and went on downhill wherever a vibration at Γ was unstable, alone or with a strain, whose stiffness was taken from the learned potential. So only distortions with this cell's period were tried. The film is a bulk cell with no surfaces, which can stretch and shear out of its plane. Its strain is counted from the stress-free cell's lattice in the same functional, with the shear that its dopants' order gives it, and is positive in tension. Force constants are by central differences: along all 69 directions in PBEsol, and along the soft and polar ones (11 in r²SCAN+rVV10 and 11 in the LDA) in the others, with PBEsol's between the rest. Optical permittivities and Born charges are by perturbation theory, which VASP doesn't have for meta-GGAs. So each permittivity that is labelled r²SCAN+rVV10 has that functional's structure and forces, but PBEsol's optical part and Born charges on that structure. For fields of 1 MV/cm, the atoms are relaxed at fixed strain under the field's forces on their zero-field Born charges, with the symmetry that the field leaves. Gaps are on a finer mesh through Γ. A hybrid's is for the r²SCAN+rVV10 structure, as PBEsol's gap there plus the hybrid's change from it on a coarse mesh. The dielectric-dependent hybrid is PBE0 with its share of exact exchange set to 1 over PBEsol's mean optical permittivity there.", "definitions": "Permittivities are relative and at fixed strain, for one domain with classical ions at 0 K, and have no part from moving walls, hopping defects or carriers. a, b and c are the conventional axes of the ideal rutile structure, as this cell deforms them. Where it shears them, values along a, b and c are along the three perpendicular directions that lie nearest to them. A mean is a third of the trace. A numerical range is for every force constant being 0.1 eV/Å² stiffer or softer, and a permittivity is given as over a value where a direction that carries a dipole is too flat to resolve. The permittivity between two fields is the change in electric displacement over the change in field, each applied to the relaxed cell. An axis's soft mode is the lowest transverse vibration that gives at least a tenth of the ions' permittivity along it, or else the one that gives most. Where several give about a tenth, a slight change in the forces can change which that is. Even with no strain, a film's plane can split equal vibrations, and so their share. A negative frequency is an imaginary one. A polar distortion is one that allows a polarisation which the ions on their ideal sites wouldn't, and may be only a dopant's off-centring. Shifts are from the nearest ideal sites, less the anions' mean shift. Their polarisation has no part from the electrons, and includes that of the atoms that move around a dopant or vacancy, which isn't ferroelectricity. Space groups hold within 0.012 Å, and coordinations are Hoppe's effective ones. A cell's framework is the bonds of the cations on Ti's sites, up to 1.3 times each one's mean length. The cell counts as its phase while it keeps most of the ideal framework's bonds, gains few others, and keeps roughly its shape, so it may be tilted, distorted, or rebuilt around a dopant.", "known_errors": ["Against measurements, where the first method is judged by marks that were set beforehand. In these checks alone, a cell with any polar distortion counts as having a 1/ε of 0, since none of the measured crystals is ferroelectric.", "1/ε of rutile, anatase, SnO₂ and GeO₂ at room temperature, in r²SCAN+rVV10, PBEsol and the LDA: 7 values are off by a mean 27%, 31% and 21%, or with signs −23%, −31% and −19% (mark 20%). That misses.", "1/ε of rutile, titanates and BaZrO₃ under 50 K, in r²SCAN+rVV10, PBEsol and the LDA: 6 values are off by a mean 32%, 49% and 31%, or with signs −27%, −49% and −2.7% (mark 20%). That misses.", "1/ε between undoped oxides or their axes, in r²SCAN+rVV10, PBEsol and the LDA: 20 changes are off by 23%, 24% and 26% of their mean size (mark 50%); the sign is right in 20, 20 and 20 of 20 (mark 80%). That passes. Scored again afterwards, with each polar cell's own permittivity: 20 changes are off by 24%, 26% and 26% of their mean size; the sign is right in 20, 19 and 20 of 20.", "1/ε with doping or alloying, in rutile, perovskites and MgO, where Al in rutile has only a sign, in r²SCAN+rVV10, PBEsol and the LDA: 7 changes are off by 132%, 122% and 136% of their mean size (mark 50%); the sign is right in 8, 5 and 7 of 10 (mark 80%). That misses. Scored again afterwards, with each polar cell's own permittivity: 7 changes are off by 62%, 72% and 63% of their mean size; the sign is right in 8, 6 and 7 of 10.", "Anatase's soft mode under strain, with no measurement on strained rutile, in r²SCAN+rVV10, PBEsol and the LDA: 3 changes are off by 113%, 121% and 62% of their mean size (mark 50%); the sign is right in 3, 3 and 3 of 3 (mark 100%). That misses.", "SrTiO₃'s permittivity between ±1 MV/cm at room temperature, from a fit that is probably extrapolated, and which of two directions in rutile a field lowers more, in r²SCAN+rVV10, PBEsol and the LDA: 1 value is off by 39%, 54% and 17%, or with signs 39%, 54% and 17% (mark 30%); the sign is right in 1, 1 and 1 of 1 (mark 100%). That misses.", "Undoped oxides' soft modes at room temperature, in r²SCAN+rVV10, PBEsol and the LDA: 11 values are off by a mean 17%, 27% and 15%, or with signs −14%, −27% and −9% (mark 15%). That misses.", "Lattice constants from rutile to RuO₂, IrO₂ and SnO₂, in r²SCAN+rVV10, PBEsol and the LDA: 6 changes are off by 10%, 17% and 16% of their mean size (mark 20%); the sign is right in 6, 6 and 6 of 6 (mark 100%). That passes.", "Undoped oxides' lattice constants at room temperature, in r²SCAN+rVV10, PBEsol and the LDA: 12 values are off by a mean 0.2%, 0.3% and 1.2%, or with signs −0.2%, −0.3% and −1.2% (mark 0.5%). That passes.", "Undoped oxides' optical permittivity, which for the first method is PBEsol's on its structure, in r²SCAN+rVV10, PBEsol and the LDA: 7 values are off by a mean 15%, 16% and 15%, or with signs 15%, 16% and 15% (mark 10%). That misses.", "Undoped oxides' gaps, mostly optical ones, in HSE06, the dielectric-dependent hybrid, r²SCAN+rVV10, PBEsol and the LDA: 18 values are off by a mean 8%, 6%, 29%, 42% and 40%, or with signs −2.6%, 3.0%, −29%, −42% and −40% (mark 10%); 11 changes are off by 38%, 20%, 38%, 48% and 43% of their mean size (mark 50%); the sign is right in 10, 11, 10, 9 and 10 of 11 (mark 80%). That passes.", "Undoped rutile TiO₂ is much too soft here. Its permittivity in r²SCAN+rVV10 is about 270 along a and 440 along c, against a measured 90 and 167 at room temperature, and 115 and 251 at 4 K (Samara and Peercy). So it probably turns polar too readily with strain or dopants. In PBEsol even the stress-free crystal distorts, by its vibration at (½, ½, ¼), which the real one doesn't.", "A ferroelectric cell's permittivity is that of one frozen domain. So a dopant or strain that makes it more polar can lower it here, and yet raise it at room temperature, by bringing the Curie point nearer. No such permittivity has a check against measurements.", "A finer k-mesh moved a soft mode's force constant by up to 0.1 eV/Å² in rutile, anatase and SrTiO₃, which is about 3% of a permittivity of 100, and 30% of one of 1,000. Equivalent axes can differ by as much. Four cases were repeated whole on finer meshes, which moved their gaps by under 1%.", "In the first 63 repeats in Quantum ESPRESSO, with other potentials, PBEsol's 1/ε differed by a median 3%. Soft crystals differed more: KTaO₃'s permittivity was about 330 here and 2,500 there, and BaO's 109 and 75.", "A doped cell is one arrangement, and not an average over them. So the arrangement, and the cell's shape, can decide the sign of a change, and of a trend with the share.", "The learned potential slightly favours polar forms. Of the first 135 cells that were searched again from another seed, two ended lower, by 1 and 4 meV per formula unit. "], "doubts": ["Some of these results are doubtful; see the notes after them."], "static_permittivity_normal_to_the_film": {"r²SCAN+rVV10": 93.5, "PBEsol": 99.0, "LDA": 86.9}, "static_permittivity_along_a_b_c": {"r²SCAN+rVV10": [169, 169, 379], "PBEsol": [97.2, 97.2, 193], "LDA": [143, 143, 360]}, "mean_static_permittivity": {"r²SCAN+rVV10": 239, "PBEsol": 129, "LDA": 216}, "principal_static_permittivities": {"r²SCAN+rVV10": [93.5, 135, 490], "PBEsol": [85.0, 99.0, 203], "LDA": [86.9, 128, 432]}, "optical_permittivity_along_a_b_c": {"PBEsol on the r²SCAN+rVV10 structure": [6.47, 6.47, 7.77], "PBEsol": [6.36, 6.36, 7.65], "LDA": [6.55, 6.55, 7.85]}, "normal to the film": {"static_permittivity's_numerical_range": {"r²SCAN+rVV10": [90.8, 96.5], "PBEsol": [95.7, 103], "LDA": [84.6, 89.4]}, "permittivity_between_fields_of_±1_MV_per_cm": {"r²SCAN+rVV10": 91.0, "PBEsol": 95.1, "LDA": 84.4}, "polarisation_gained_in_each_field_uC_per_cm2": {"r²SCAN+rVV10": [7.97, 7.97], "PBEsol": [8.33, 8.33], "LDA": [7.39, 7.39]}, "energy_stored_in_each_field_J_per_cm3": {"r²SCAN+rVV10": [3.92, 3.92], "PBEsol": [4.08, 4.08], "LDA": [3.61, 3.61]}}, "soft_mode_along_a_b_c_per_cm": {"r²SCAN+rVV10": [36, 36, 36], "PBEsol": [60, 60, 60], "LDA": [42, 42, 42]}, "its_share_of_the_ions'_permittivity": {"r²SCAN+rVV10": [0.61, 0.61, 0.52], "PBEsol": [0.31, 0.31, 0.16], "LDA": [0.54, 0.54, 0.47]}, "the_cell's_lowest_and_highest_optical_vibration_per_cm": {"PBEsol": [60, 783]}, "gap_eV": {"r²SCAN+rVV10": 2.33, "PBEsol": 1.93, "LDA": 1.89, "HSE06": 3.56, "dielectric-dependent hybrid": 3.3}, "dielectric-dependent_hybrid's_share_of_exact_exchange": 0.145, "space_group": {"r²SCAN+rVV10": "Cm, with a polar distortion", "PBEsol": "Cm, with a polar distortion", "LDA": "Cm, with a polar distortion"}, "a_b_c_A": {"r²SCAN+rVV10": [4.632, 4.632, 3.042], "PBEsol": [4.645, 4.645, 3.033], "LDA": [4.599, 4.599, 3.012]}, "angles_deg": {"r²SCAN+rVV10": [90.0, 90.0, 91.9], "PBEsol": [90.0, 90.0, 92.0], "LDA": [90.0, 90.0, 91.8]}, "volume_per_formula_unit_A3": {"r²SCAN+rVV10": 32.62, "PBEsol": 32.7, "LDA": 31.83}, "mean_polar_shift_of_Ti_along_a_b_c_A": {"r²SCAN+rVV10": [-0.024, 0.024, 0.033], "PBEsol": [-0.032, 0.032, 0.047], "LDA": [-0.021, 0.021, 0.031]}, "polarisation_of_the_ions'_shifts_by_formal_charges_uC_per_cm2": {"r²SCAN+rVV10": 8.2, "PBEsol": 11.6, "LDA": 7.7}, "as_a_film": {"normal_along_a_b_c": [0.71, 0.71, 0.0], "mean_stress_in_the_plane_GPa": {"r²SCAN+rVV10": 7.4, "PBEsol": 6.4, "LDA": 7.7}, "energy_over_the_stress-free_cell_meV_per_formula_unit": {"r²SCAN+rVV10": 32.2, "PBEsol": 28.2, "LDA": 33.1}}, "what_explains_them_in_r²SCAN+rVV10": {"by_element": {"Ti": {"mean_bond_A": 1.953, "shortest_bond_A": 1.819, "coordination": 5.5, "largest_shift_A": 0.23, "mean_PBEsol_born_charge_along_a_b_c_e": [5.71, 5.71, 7.08]}, "Sn": {"mean_bond_A": 2.061, "shortest_bond_A": 2.055, "coordination": 6.0, "largest_shift_A": 0.01, "mean_PBEsol_born_charge_along_a_b_c_e": [4.76, 4.76, 5.17]}, "O": {"largest_shift_A": 0.09, "mean_PBEsol_born_charge_along_a_b_c_e": [-2.8, -2.8, -3.42]}}, "framework's_bonds": {"ideal": 48, "lost": 0, "new": 0}, "valence_edge": {"over_the_mean_potential_at_the_oxygen_cores_eV": 122.74, "elements'_shares": {"O": 0.99}}, "conduction_edge": {"over_the_mean_potential_at_the_oxygen_cores_eV": 125.08, "elements'_shares": {"Ti": 0.9, "O": 0.06}}}, "changes": {"from": "rutile TiO₂ with 1 Sn for Ti in 8 formula units, as a (110) film at 0% biaxial strain", "1000 over the static permittivity normal to the film": {"r²SCAN+rVV10": 6.2, "PBEsol": 6.4, "LDA": 6.2, "methods_agree_on_the_sign": "yes"}, "1000 over the mean static permittivity": {"r²SCAN+rVV10": 0.4, "PBEsol": 4.2, "LDA": 1.7, "methods_agree_on_the_sign": "yes"}, "the permittivity between fields of ±1 MV/cm normal to the film": {"r²SCAN+rVV10": -77.0, "PBEsol": -82.9, "LDA": -67.6, "methods_agree_on_the_sign": "yes"}, "the gap, in eV": {"r²SCAN+rVV10": 0.04, "PBEsol": 0.01, "LDA": 0.02, "HSE06": 0.03, "dielectric-dependent hybrid": 0.09, "methods_agree_on_the_sign": "too close to tell"}}, "r²SCAN+rVV10_structure": {"cell_A": [[4.556, 4.556, 0.0], [4.708, -4.708, 0.0], [-4.631, 0.076, -6.084]], "fractional_positions": {"Ti": "0.3803 0.8477 0.7606; 0.8710 0.4019 0.7420; 0.2473 0.2316 0.4945; 0.6257 0.1120 0.2514; 0.9949 0.0182 0.9898; 0.7464 0.7561 0.4928; 0.4962 0.4697 0.9925", "Sn": "0.1256 0.6259 0.2512", "O": "0.3731 0.1817 0.7461; 0.3755 0.5699 0.7511; 0.0574 0.7561 0.5149; 0.4575 0.7561 0.5149; 0.1237 0.3129 0.2474; 0.1283 0.9391 0.2566; 0.1934 0.4968 0.9877; 0.8767 0.0700 0.7534; 0.8763 0.6841 0.7526; 0.5557 0.2546 0.4991; 0.9434 0.2546 0.4991; 0.6245 0.4363 0.2491; 0.3084 0.0005 0.0042; 0.6959 0.0005 0.0042; 0.6285 0.8271 0.2571; 0.7942 0.4968 0.9877"}}, "notes_on_the_results": {"doubts": ["In r²SCAN+rVV10, PBEsol and the LDA the cell is polar, so its permittivity may be a frozen ferroelectric's, and far from that at room temperature."]}, "run_times": ["a search with the learned potential PET-MAD, 2 runs (24 atoms): 77 to 127 s each on 16 vCPUs (AMD EPYC).", "PBEsol relaxation in VASP, 6 runs (24 atoms): 331 to 1,024 s each on 16 vCPUs (AMD EPYC, Intel Xeon).", "PBEsol forces on displaced atoms in VASP, 12 runs (24 atoms): 667 to 1,673 s each on 16 vCPUs (AMD EPYC, Intel Xeon).", "r²SCAN+rVV10 relaxation in VASP, 3 runs (24 atoms): 873 to 1,375 s each on 16 vCPUs (AMD EPYC, Intel Xeon).", "PBEsol permittivity and Born charges by perturbation theory in VASP, 3 runs (24 atoms): 1,181 to 1,631 s each on 16 vCPUs (AMD EPYC, Intel Xeon).", "r²SCAN+rVV10 forces on displaced atoms in VASP, 11 runs (24 atoms): 450 to 1,466 s each on 16 vCPUs (AMD EPYC, Intel Xeon).", "r²SCAN+rVV10 relaxation under constant forces in VASP, 3 runs (24 atoms): 432 to 1,731 s each on 16 vCPUs (AMD EPYC).", "r²SCAN+rVV10 levels on a fine mesh in VASP (24 atoms): 463 s on 16 vCPUs (Intel Xeon).", "PBEsol relaxation under constant forces in VASP (24 atoms): 265 s on 16 vCPUs (Intel Xeon).", "PBEsol levels on a fine mesh in VASP, 3 runs (24 atoms): 222 to 308 s each on 16 vCPUs (AMD EPYC).", "LDA relaxation in VASP, 2 runs (24 atoms): 422 to 503 s each on 16 vCPUs (AMD EPYC).", "LDA forces on displaced atoms in VASP, 4 runs (24 atoms): 248 to 1,683 s each on 16 vCPUs (AMD EPYC, Intel Xeon).", "LDA permittivity and Born charges by perturbation theory in VASP (24 atoms): 1,289 s on 16 vCPUs (AMD EPYC).", "LDA relaxation under constant forces in VASP (24 atoms): 222 s on 16 vCPUs (AMD EPYC).", "LDA levels on a fine mesh in VASP (24 atoms): 197 s on 16 vCPUs (Intel Xeon).", "HSE06 single point in VASP, 2 runs (24 atoms): 847 to 947 s each on 32 vCPUs (AMD EPYC, Intel Xeon).", "dielectric-dependent hybrid single point in VASP (24 atoms): 696 s on 32 vCPUs (AMD EPYC)."]}